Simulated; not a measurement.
{"material": "amorphous SiO₂/largely crystalline HfO₂ with an oxide layer of 75% Sr and 25% Nd", "family": "dipole layers between amorphous silica and largely crystalline hafnia", "design": {"dopant": "Nd", "codopant": "Sr", "share": 75}, "added_cations_1e14_per_cm2": {"Nd": 1.81, "Sr": 5.44}, "method": "Learned potentials made this structure. NEP89 quenched the two films, and PET-MAD relaxed them, and then, with every mass set to 25 u, melted the middle of the stack at 5000 K, held it at 3200 K for 4.5 ps, cooled it to 1400 K in 9 ps and then to 100 K, and relaxed it. r²SCAN in our DFT code at 500 eV (PAW, Γ point, dipole correction) then relaxed it for up to 12 steps, towards 0.12 eV/Å. Atoms tagged 0 stayed where the potentials put them, and those tagged 2 moved as one body. The undoped stacks' and crystalline oxides' values were calculated beforehand in our DFT code, with the same PAW files. A threshold shift is the vacuum step of a blank, which is the same stack with a layer of HfO₂, less this stack's. The learned potential is poor for open 4f shells, so it melted La in place of Nd, and only the DFT relaxation tells the two apart. There Nd is trivalent, with its 4f electrons held in the core, so their levels are left out of the gap.", "check_against_measurements": "This method missed its check: for six elements, differences between mean shifts were 0.32 V off, where 0.25 was allowed and predicting no change gives 0.44. That supports a large change's direction, and not its size. The other quantities are unchecked. No measured shift was compared for Nd. Measured with Sr alone, in other stacks: the most negative of five caps of unknown dose (Kirsch et al., Applied Physics Letters, 2008), whose shifts were 0.25 to 0.6 V in size (Sivasubramani et al., VLSI Symposium 2007).", "limits": "There is no silicon channel, gate metal or fixed charge, and the layer was put at the interface by hand. The potentials have no explicit long-range electrostatics. PET-MAD's energies favour large dipoles more than r²SCAN's do, so it probably exaggerates differences between layers. The slab's free faces can set its gap. The melt's height is fixed by an assumed volume for each oxide, which the added thickness mostly repeats.", "note": "This is one small glass. Its step scatters from glass to glass by 0.6 to 1.2 V, depending on the layer, so only the mean of many is a prediction. A state's shares are as our DFT code divides it among the atoms, and another division would give other shares.", "caution": "Some of these results are doubtful; see the notes after them.", "zero_of_the_shifts": "The blank only adds HfO₂ to HfO₂, which should shift nothing, yet its vacuum step lies 0.26 ± 0.05 V from that of the stack with no layer, for an unknown cause. So the zero of these shifts is unsure by about that much, and those from the blank were mostly more negative than the measured ones.", "threshold_shift_of_all_cells_V": {"mean": -0.955, "standard_error": 0.083, "cells": 128, "mean_from_the_stack_with_no_layer": -0.69}, "r2SCAN": {"vacuum_step_hafnia_less_silica_eV": -0.602, "slab_gap_eV": 4.063, "highest_filled_state_shares": {"O": 0.95, "Si": 0.02, "Hf": 0.01, "Sr": 0.01, "Nd": 0.01}, "lowest_empty_state_shares": {"O": 0.66, "Si": 0.25, "Hf": 0.02, "Sr": 0.06, "Nd": 0.02}, "threshold_shift_V": -1.189, "largest_force_left_eV_per_angstrom": 0.097, "dopants": {"Nd": {"effective_coordination_number": 4.51, "oxygen_bond_angstrom": 2.326, "share_of_its_oxygens_on_Si": 0.5, "share_of_its_oxygens_on_Hf": 0.5}, "Sr": {"effective_coordination_number": 5.21, "oxygen_bond_angstrom": 2.51, "share_of_its_oxygens_on_Si": 0.48, "share_of_its_oxygens_on_Hf": 0.59}}, "Si_O_Si_bridges": 43, "oxygens_on_one_Si": 10, "O_O_bonds": 0}, "structure_from_the_learned_potentials": {"cell_angstrom": [10.5, 10.5, 29.0], "elements": "O O Si O Si O Si O O O O Si O Si O O Si O O O O O O Si O O O O Si O O O Si Si Si O O Si O O Si O Si O O Si Si O O Si O Si Si O Si Si O O O O O O O O O O O Si O O Si Si Hf O O Hf O Hf Hf O O O O O O Hf O Hf O O O O O Hf Hf O Hf Hf O O Hf Hf O O Hf Hf Hf O O Hf O Hf O O O O O O Hf Hf O O O Hf O Hf O O O O O O O O O O O O Hf O O O Hf Hf O Sr Nd Sr O O O Sr O O Sr Nd O O O Sr Sr", "tags": "11100011000100101010111111001111011110100100110001010000101110011011010122222211221222221121222212211121121121211122221212121121112111112112112111111111111111111", "positions_angstrom": [[6.997, 2.592, 10.195], [2.955, 8.065, 14.354], [0.22, 7.507, 11.253], [10.055, 2.446, 8.942], [4.059, 4.326, 5.992], [10.076, 6.903, 7.784], [2.913, 7.284, 12.934], [8.442, 2.776, 12.401], [9.13, 8.247, 5.905], [6.52, 6.773, 7.747], [8.006, 0.011, 5.837], [3.863, 7.956, 10.027], [5.602, 4.932, 5.926], [1.937, 6.441, 5.684], [0.992, 7.608, 9.786], [5.473, 0.71, 6.575], [7.392, 8.594, 15.275], [7.048, 4.171, 7.979], [7.096, 6.848, 12.26], [9.766, 10.467, 7.69], [9.308, 0.287, 10.061], [5.474, 8.094, 9.792], [3.266, 9.392, 9.405], [3.137, 0.568, 9.388], [5.843, 2.157, 12.461], [9.891, 8.875, 11.7], [3.003, 5.303, 5.146], [2.064, 6.485, 7.309], [9.297, 10.37, 11.586], [6.028, 7.571, 15.136], [2.096, 3.908, 9.501], [1.335, 7.162, 12.387], [3.913, 1.186, 6.419], [7.989, 6.487, 10.994], [6.534, 4.017, 9.528], [3.659, 8.074, 11.644], [3.69, 5.882, 13.054], [9.46, 9.825, 6.2], [7.338, 5.137, 10.371], [7.665, 1.368, 8.032], [1.809, 9.397, 5.942], [7.975, 7.688, 9.839], [6.841, 5.403, 6.924], [6.835, 9.361, 7.951], [7.676, 0.334, 11.831], [0.98, 2.695, 9.842], [6.793, 7.977, 8.806], [0.389, 10.054, 5.416], [3.007, 0.001, 5.709], [4.273, 1.522, 12.074], [3.948, 2.685, 5.7], [3.462, 4.777, 9.068], [1.074, 7.456, 8.145], [0.328, 6.162, 5.379], [9.141, 1.09, 8.706], [9.542, 6.713, 6.257], [4.902, 4.21, 9.657], [3.537, 4.511, 7.473], [4.286, 1.072, 10.446], [4.281, 0.202, 12.981], [9.597, 6.332, 11.246], [3.166, 1.264, 7.864], [1.465, 8.93, 7.504], [0.378, 3.099, 11.291], [3.455, 6.413, 9.517], [2.218, 7.992, 5.18], [10.17, 0.836, 12.539], [7.243, 1.963, 11.674], [8.254, 5.712, 6.144], [1.722, 1.231, 9.894], [6.946, 0.243, 7.081], [10.068, 2.493, 12.559], [9.773, 8.826, 23.416], [2.769, 2.329, 21.848], [8.018, 4.733, 23.843], [8.022, 0.919, 22.328], [9.767, 2.331, 21.845], [4.52, 0.919, 22.331], [3.859, 3.804, 16.951], [9.852, 1.23, 18.331], [2.769, 7.577, 21.831], [1.021, 9.971, 23.848], [5.565, 3.251, 18.008], [8.024, 9.975, 23.849], [9.771, 5.05, 22.029], [6.272, 8.828, 23.42], [6.27, 10.304, 22.039], [1.022, 6.165, 22.311], [3.036, 4.184, 18.813], [7.814, 3.586, 19.613], [4.518, 9.975, 23.854], [1.077, 6.601, 20.062], [9.776, 7.577, 21.829], [2.771, 3.582, 23.429], [6.27, 3.586, 23.424], [8.019, 2.289, 23.8], [2.576, 2.546, 19.833], [9.769, 3.584, 23.427], [9.772, 10.304, 22.033], [3.988, 2.373, 15.597], [4.263, 10.37, 18.54], [4.449, 7.335, 16.518], [4.522, 2.287, 23.805], [2.77, 1.365, 18.145], [6.286, 7.487, 19.703], [1.021, 0.918, 22.327], [9.604, 2.694, 19.691], [2.42, 9.346, 19.093], [1.021, 7.529, 23.787], [9.592, 7.526, 19.608], [1.021, 4.727, 23.845], [1.018, 5.002, 18.255], [4.261, 9.403, 16.784], [4.756, 8.834, 19.69], [6.271, 5.051, 22.023], [8.024, 7.535, 23.782], [6.266, 2.33, 21.844], [2.773, 5.048, 22.031], [2.96, 7.481, 19.67], [8.022, 6.168, 22.309], [5.862, 6.86, 17.836], [4.522, 4.732, 23.845], [8.004, 6.318, 20.126], [2.77, 8.826, 23.419], [1.06, 1.171, 20.21], [8.185, 10.415, 18.175], [1.016, 2.284, 23.802], [4.544, 6.341, 20.246], [7.865, 8.958, 16.801], [8.035, 1.096, 20.131], [6.273, 7.58, 21.83], [0.943, 10.46, 16.355], [0.866, 3.754, 19.936], [6.177, 0.549, 18.378], [9.88, 3.849, 17.936], [10.032, 6.477, 17.941], [4.524, 7.534, 23.782], [10.108, 9.156, 18.517], [6.334, 2.237, 19.622], [2.771, 10.302, 22.035], [8.618, 7.769, 14.657], [4.428, 1.411, 20.178], [4.521, 6.166, 22.31], [1.035, 0.078, 18.332], [6.885, 9.946, 14.527], [10.408, 8.141, 16.102], [6.327, 1.685, 15.33], [5.944, 9.046, 12.494], [2.819, 6.846, 17.756], [4.403, 5.378, 15.837], [3.2, 2.601, 12.431], [2.34, 4.079, 13.951], [8.04, 1.262, 16.621], [7.828, 8.78, 19.52], [10.191, 2.29, 16.11], [6.047, 5.438, 13.932], [6.994, 3.941, 15.213], [0.138, 3.063, 13.908], [1.785, 4.201, 16.547], [2.956, 0.027, 14.967], [7.603, 4.883, 17.554]]}, "structure_after_r2SCAN": {"cell_angstrom": [10.5, 10.5, 29.0], "elements": "O O Si O Si O Si O O O O Si O Si O O Si O O O O O O Si O O O O Si O O O Si Si Si O O Si O O Si O Si O O Si Si O O Si O Si Si O Si Si O O O O O O O O O O O Si O O Si Si Hf O O Hf O Hf Hf O O O O O O Hf O Hf O O O O O Hf Hf O Hf Hf O O Hf Hf O O Hf Hf Hf O O Hf O Hf O O O O O O Hf Hf O O O Hf O Hf O O O O O O O O O O O O Hf O O O Hf Hf O Sr Nd Sr O O O Sr O O Sr Nd O O O Sr Sr", "tags": "11100011000100101010111111001111011110100100110001010000101110011011010122222211221222221121222212211121121121211122221212121121112111112112112111111111111111111", "positions_angstrom": [[6.936, 2.584, 10.206], [2.931, 8.097, 14.278], [0.17, 7.494, 11.226], [10.055, 2.446, 8.942], [4.059, 4.326, 5.992], [10.076, 6.903, 7.784], [2.857, 7.329, 12.851], [8.4, 2.735, 12.365], [9.13, 8.247, 5.905], [6.52, 6.773, 7.747], [8.006, 0.011, 5.837], [3.85, 7.964, 9.984], [5.602, 4.932, 5.926], [1.937, 6.441, 5.684], [0.971, 7.586, 9.781], [5.473, 0.71, 6.575], [6.896, 9.053, 15.142], [7.048, 4.171, 7.979], [6.98, 6.886, 12.214], [9.766, 10.467, 7.69], [9.248, 0.288, 10.06], [5.461, 8.095, 9.771], [3.264, 9.4, 9.36], [3.128, 0.568, 9.366], [5.77, 2.041, 12.459], [9.875, 8.865, 11.64], [3.003, 5.303, 5.146], [2.064, 6.485, 7.309], [9.228, 10.334, 11.582], [5.773, 7.783, 14.964], [2.073, 3.913, 9.471], [1.278, 7.163, 12.372], [3.913, 1.186, 6.419], [7.933, 6.494, 11.005], [6.524, 4.017, 9.529], [3.592, 8.13, 11.586], [3.622, 5.927, 12.908], [9.46, 9.825, 6.2], [7.34, 5.126, 10.368], [7.665, 1.368, 8.032], [1.809, 9.397, 5.942], [7.973, 7.678, 9.831], [6.841, 5.403, 6.924], [6.835, 9.361, 7.951], [7.622, 0.305, 11.824], [0.982, 2.69, 9.83], [6.793, 7.977, 8.806], [0.389, 10.054, 5.416], [3.007, 0.001, 5.709], [4.162, 1.622, 11.946], [3.948, 2.685, 5.7], [3.451, 4.777, 9.07], [1.074, 7.456, 8.145], [0.328, 6.162, 5.379], [9.141, 1.09, 8.706], [9.542, 6.713, 6.257], [4.9, 4.238, 9.645], [3.537, 4.511, 7.473], [4.311, 1.121, 10.341], [3.857, 0.305, 12.784], [9.541, 6.327, 11.288], [3.166, 1.264, 7.864], [1.465, 8.93, 7.504], [0.361, 3.083, 11.274], [3.432, 6.419, 9.498], [2.218, 7.992, 5.18], [10.14, 0.799, 12.502], [7.177, 1.928, 11.676], [8.254, 5.712, 6.144], [1.715, 1.22, 9.888], [6.946, 0.243, 7.081], [10.02, 2.445, 12.506], [9.288, 9.039, 23.199], [2.285, 2.542, 21.631], [7.534, 4.946, 23.626], [7.537, 1.131, 22.111], [9.283, 2.544, 21.628], [4.036, 1.131, 22.114], [3.371, 4.069, 16.782], [9.427, 1.484, 18.109], [2.285, 7.789, 21.614], [0.536, 10.183, 23.631], [5.117, 3.403, 17.728], [7.54, 10.188, 23.632], [9.287, 5.262, 21.812], [5.787, 9.04, 23.203], [5.785, 10.516, 21.822], [0.538, 6.377, 22.094], [2.575, 4.412, 18.641], [7.325, 3.772, 19.418], [4.033, 10.187, 23.637], [0.601, 6.806, 19.826], [9.292, 7.79, 21.612], [2.287, 3.795, 23.212], [5.786, 3.798, 23.207], [7.534, 2.502, 23.583], [2.088, 2.754, 19.624], [9.285, 3.796, 23.21], [9.288, 10.516, 21.816], [3.497, 2.643, 15.398], [3.778, 10.572, 18.366], [3.986, 7.574, 16.263], [4.038, 2.5, 23.588], [2.299, 1.584, 17.93], [5.797, 7.717, 19.488], [0.536, 1.13, 22.11], [9.14, 2.915, 19.492], [1.933, 9.564, 18.907], [0.536, 7.741, 23.57], [9.105, 7.75, 19.398], [0.537, 4.94, 23.628], [0.532, 5.248, 18.065], [3.765, 9.603, 16.628], [4.257, 9.052, 19.538], [5.786, 5.263, 21.806], [7.539, 7.747, 23.565], [5.782, 2.542, 21.627], [2.288, 5.26, 21.814], [2.496, 7.701, 19.456], [7.537, 6.38, 22.092], [5.418, 7.136, 17.622], [4.038, 4.944, 23.628], [7.519, 6.529, 19.892], [2.286, 9.038, 23.202], [0.579, 1.386, 20.003], [7.751, 10.64, 18.039], [0.532, 2.497, 23.584], [4.072, 6.547, 20.025], [7.485, 9.14, 16.654], [7.576, 1.306, 19.917], [5.788, 7.793, 21.613], [0.499, 10.612, 16.136], [0.392, 3.972, 19.73], [5.698, 0.716, 18.214], [9.388, 4.112, 17.756], [9.548, 6.736, 17.707], [4.04, 7.746, 23.565], [9.63, 9.407, 18.354], [5.854, 2.426, 19.402], [2.286, 10.514, 21.818], [8.144, 8.726, 14.186], [3.946, 1.637, 19.963], [4.037, 6.379, 22.093], [0.577, 0.3, 18.098], [6.059, 10.343, 14.633], [9.823, 8.463, 15.867], [5.828, 2.064, 15.315], [5.766, 9.228, 12.48], [2.415, 7.087, 17.529], [4.079, 5.57, 15.671], [3.266, 2.883, 12.16], [2.162, 4.165, 13.729], [7.549, 1.447, 16.514], [7.356, 8.996, 19.346], [9.567, 2.588, 15.915], [5.785, 5.706, 13.853], [6.796, 4.15, 15.064], [0.092, 3.015, 13.848], [1.342, 4.512, 16.36], [2.559, 0.252, 14.786], [7.127, 5.16, 17.449]]}, "notes_on_the_results": {"known_limit": "Where our DFT code holds a lanthanide's 4f shell in the core, it uses pslibrary's PAW files with an added f projector. That projector was set by agreement with VASP, so a repeat in VASP isn't wholly independent. "}, "run_times": ["melt and quench of 2 cells with the learned potential PET-MAD, 64 runs (161 atoms): 1,930 to 5,712 s each on 4 vCPUs (AMD EPYC, Intel Xeon).", "r²SCAN relaxation in our DFT code, 128 runs (161 atoms): 146 to 1,354 s each on 16 vCPUs (AMD EPYC, Intel Xeon).", "HSE06 single point in our DFT code, 4 runs (161 atoms): 535 to 1,103 s each on 16 vCPUs (AMD EPYC, Intel Xeon)."]}